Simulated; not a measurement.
{"formula": "ScZr4Zn", "space_group": "P4/mmm", "property": "orbital make-up of the electronic states", "method": {"name": "r²SCAN, with Löwdin's projections of the states", "program": "our DFT code", "known_error": "In our tests on 61 crystals, our DFT code and VASP agreed within 0.05 eV on a centre and 1 point on a share nine times in ten, but another choice of orbitals often changes a share by 10 to 60% of itself, and typically moves a centre by 0.1 eV, or by 0.3 for an early metal's d and 0.7 for a metal's p."}, "notes": ["Our DFT code projects the states on free atoms' orbitals, made orthogonal by Löwdin's method, and our own script averages over energy, so counts and shares are approximate.", "A shell's centre is the mean energy of the middle 80% of its filled states, over all its element's atoms, and its marks are the means around their 10% and 90% points. Its count includes its share of the bonds, so a formally empty shell has one too.", "In our tests against measurement (in arXiv:1505.05245 and arXiv:2007.11150), r²SCAN put the d states of Zn and Cd 1.6 to 3.2 eV too high.", "Energies are from the Fermi level, and states are counted down to −17 eV. A shell may have gaps between its marks, so its centre is a mean and needn't be a level. Weight in a distant band can pull a mark far out, and the centre too.", "Densities of states are of both spins, and are converged to about 5%, except beside narrow peaks and in dips. Those at the Fermi level are averaged over about 0.1 eV, so beside a steep edge they take in its tail.", "The rest of the states lies in shells that aren't named, such as most elements' outer s, or in no orbital, as between the atoms. Most metals' empty p shells aren't projected on, so their neighbours' counts and shares take in part of that weight.", "The d shell of Sc is wide enough to take in part of the neighbours' states, so its weight in the filled states and at the Fermi level can be too high."], "caution": "The crystal's structure or ground state is in some doubt; see the notes after the results.", "structure": {"cell": {"a": 3.248, "c": 12.559}, "sites": [["Sc", "1a", 0, 0, 0], ["Zr", "2g", 0, 0, 0.3586], ["Zr", "2h", 0.5, 0.5, 0.1852], ["Zn", "1d", 0.5, 0.5, 0.5]], "relaxed_in": "r²SCAN", "starting_structure": "a calculated one from the Alexandria database"}, "values": {"filled_shells": {"Sc 3d": {"electrons_per_atom": 1.8, "centre_eV": -1.05, "lower_mark_eV": -2.4, "upper_mark_eV": -0.2}, "Zr 4d": {"electrons_per_atom": 3.2, "centre_eV": -1.45, "lower_mark_eV": -3.1, "upper_mark_eV": -0.4}, "Zn 3d": {"electrons_per_atom": 9.9, "centre_eV": -7.34, "lower_mark_eV": -7.5, "upper_mark_eV": -7.2}}, "states_at_the_fermi_level_per_eV_per_atom": 1.04, "mean_states_per_eV_per_atom_in_ranges_from_the_fermi_level": {"−1.5 to 0 eV": 1.09, "−0.3 to 0 eV": 0.92, "0 to 0.3 eV": 1.24, "0 to 1.5 eV": 1.25}, "shares_at_the_fermi_level_percent": {"Zr 4d": 63, "Sc 3d": 16, "the rest": 21}, "states_at_the_fermi_level_per_eV_per_atom_of_its_element": {"Sc 3d": 0.96, "Zr 4d": 0.98, "Zn 3d": 0.014}}, "ground_state": {"method": "r²SCAN", "program": "our DFT code", "energy_above_hull_meV_per_atom": 72, "magnetic_order": "antiferromagnetic", "kind_of_order_is_decided_in_this_method": false}, "notes_on_the_results": {"notes": ["Within 1.5 eV of the Fermi level the density of states, per eV and atom and averaged over about 0.1 eV, is highest (1.77) at +1.40 eV. Within 1.5 eV of the Fermi level it is lowest (0.85) at −0.60 eV.", "The remaining notes are on the crystal's structure and ground state.", "The magnetic order is undecided, since the lowest states are too close to rank with confidence. DFT often gives a metal weak moments that the real one lacks, so this one's may not be real."]}, "run_times": {"this_property": ["Our DFT code, r²SCAN single point with density of states (6 atoms, 363 k-points, 2,400-point k-mesh for the density of states, spin-polarised): 25 s on 16 vCPUs (AMD EPYC)."]}}